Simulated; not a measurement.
{"formula": "Sc2Zr3Ge4", "space_group": "P2_1/c", "property": "relaxed structure and formation energy", "method": {"name": "r²SCAN", "program": "dft", "known_error": "On alloys and other crystals with few anions or none in our tests, it missed measured formation enthalpies by 0.05 eV per atom and volumes by 1.5% on average. Its competing phases and elements may have used any of our builds. Put on one zero, their energies agreed within 0.13 meV per atom in nine of ten, but about one magnetic run in fifty ended in another state."}, "notes": ["A learned potential took the relaxation's first steps, and DFT finished it. No distortion of lower symmetry was looked for, except any that an order of spins or orbitals brings, so the crystal may be unstable against one.", "The hull is built from a list of measured and predicted phases of these elements, in the same method. Most of those were relaxed by a learned potential and then loosely by DFT, which in a few left the potential's cell as it was.", "In our tests the cohesive energies of 22 transition metals missed by 0.4 eV per atom on average, and a compound carries its elements' errors in proportion.", "The states at the Fermi level are averaged over about 0.1 eV.", "A label such as Zr1 counts that element's sites, in the structure's order.", "The formation energy is relative to hcp Sc (ferromagnetic in r²SCAN, unlike the real metal; the moments lower that metal by about 40 meV per Sc atom), ω-Zr (lower in r²SCAN than its usual form) and diamond Ge.", "Our list of phases has no other structure of this formula, so none was compared."], "structure": {"cell": {"a": 7.313, "b": 7.325, "c": 7.036, "beta": 109.8}, "sites": [["Sc", "4e", 0.3123, 0.1756, 0.4374], ["Zr", "2a", 0, 0, 0], ["Zr", "4e", 0.2498, 0.6782, 0.2544], ["Ge", "4e", 0.0221, 0.1346, 0.6369], ["Ge", "4e", 0.4187, 0.5277, 0.6552]], "relaxed_in": "r²SCAN", "before_relaxation": {"source": "a calculated one from the Alexandria database", "space_group": "P2_1/c", "cell": {"a": 7.339, "b": 7.347, "c": 7.062, "beta": 109.88}, "sites": [["Sc", "4e", 0.3122, 0.1743, 0.4378], ["Zr", "2a", 0, 0, 0], ["Zr", "4e", 0.2497, 0.6791, 0.2549], ["Ge", "4e", 0.0233, 0.1346, 0.6374], ["Ge", "4e", 0.4194, 0.5278, 0.6551]]}}, "values": {"formation_energy_eV_per_atom": -0.9, "energy_above_hull_meV_per_atom": 24, "cohesive_energy_eV_per_atom": 5.42, "band_gap_eV": 0.0, "states_at_fermi_level_per_eV_per_atom": 0.59, "unenhanced_sommerfeld_coefficient_mJ_per_K2_per_mol_of_atoms": 1.39, "density_g_per_cm3": 6.13, "volume_Å3_per_atom": 19.7, "magnetic_order": "none", "dimensions_of_bonding": 3, "is_polar": false, "nearest_neighbours_Å": {"Zr–Ge": 2.69, "Ge–Ge": 2.7, "Sc–Ge": 2.8}, "neighbours": {"Sc": "7 Ge at 2.80 to 3.25 Å, 4 Zr at 3.38 to 3.55 Å and 3 Sc (1 at 3.65 and 2 at 3.68 Å)", "Zr1": "6 Ge (2 at 2.79, 2 at 2.83 and 2 at 2.89 Å), 4 Zr (2 at 3.14 and 2 at 3.19 Å) and 4 Sc (2 at 3.40 and 2 at 3.43 Å)", "Zr2": "6 Ge at 2.69 to 2.89 Å, 4 Zr (1 at 3.14, 1 at 3.19 and 2 at 3.67 Å) and 2 Sc at 3.38 and 3.55 Å", "Ge1": "1 Ge at 2.70 Å, 5 Zr at 2.73 to 2.83 Å and 3 Sc (1 at 2.80, 1 at 2.93 and 1 at 3.25 Å)", "Ge2": "4 Zr (1 at 2.69, 1 at 2.74 and 2 at 2.89 Å), 4 Sc at 2.80 to 3.14 Å and 1 Ge at 2.85 Å"}, "lowest_mixture_of_other_formulas": [{"formula": "Zr5Ge4", "space_group": "P4_12_12", "share_of_atoms": 0.6, "formation_energy_eV_per_atom": -0.921, "structure_is_from": "the Materials Project"}, {"formula": "Sc5Ge4", "space_group": "Pnma", "share_of_atoms": 0.4, "formation_energy_eV_per_atom": -0.927, "structure_is_from": "the Materials Project"}], "energy_above_that_mixture_meV_per_atom": 24}, "notes_on_the_results": {"notes": ["The relaxed crystal is itself among the listed phases, one from Alexandria.", "No lower state came from starting with parallel or opposed spins."]}, "run_times": {"relaxation_and_ground_state": ["The learned potential PET-MAD, first guess at the structure, which DFT may not use (18 atoms): 12 s on 4 vCPUs (Intel Xeon).", "r²SCAN single point, 12 runs: from 30 s (18 atoms, 96 k-points, light settings) to 4.2 min (18 atoms, 96 k-points, spin-polarised, light settings) on 4 vCPUs, summing to 19 min.", "r²SCAN single point (36 atoms, 60 k-points, spin-polarised, light settings): 47 s on 16 vCPUs (AMD EPYC).", "r²SCAN relaxation (18 atoms, 120 k-points, 6 steps): 4 s on one H100 GPU.", "r²SCAN single point with band energies (18 atoms, 150 k-points, bands at 199 k-points): 74 s on 4 vCPUs (Intel Xeon 6975P-C).", "Together these used 95 vCPU-minutes and 4 s of an H100."]}}